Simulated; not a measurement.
{"formula": "Zn6Sb", "space_group": "P4/mmm", "property": "Bader charges", "method": {"name": "r²SCAN, with Bader's analysis of the density", "program": "our DFT code", "known_error": "In our tests on over 100 crystals, our DFT code's and VASP's mean charges of an element differed by 0.01 e in the median, and by about 0.3 e at most, in perchlorates, where our DFT code's match a calculation with all the electrons."}, "notes": ["Sites are numbered by element in the order of the structure's list, and are given only where an element's atoms differ by 0.05 e or more.", "A Bader charge is not an oxidation state: in a salt it's usually smaller, and in an alloy it also counts how the atoms share the space.", "Our own script averages the atoms' charges, and gives any maximum of the density on a bond between two like atoms of a non-metal or metalloid to those atoms.", "Electrons between the atoms, as in an electride, count as an atom's unless the density has a maximum there.", "The values leave out spin–orbit coupling."], "values": {"mean_charges_e": {"Zn": 0.06, "Sb": -0.38}, "charges_of_unlike_sites_e": {"Zn1": 0.0, "Zn2": -0.02, "Zn3": 0.1}, "mean_basin_volumes_Å3": {"Zn": 15.3, "Sb": 29.4}}, "structure": {"cell": {"a": 3.991, "c": 7.62}, "sites": [["Zn", "1a", 0, 0, 0], ["Zn", "1c", 0.5, 0.5, 0], ["Zn", "4i", 0, 0.5, 0.236], ["Sb", "1b", 0, 0, 0.5]], "relaxed_in": "r²SCAN", "starting_structure": "a calculated one from the Alexandria database"}, "ground_state": {"method": "r²SCAN", "program": "our DFT code", "energy_above_hull_meV_per_atom": 93, "magnetic_order": "none"}, "run_times": {"this_property": ["Our DFT code, r²SCAN single point with Bader charges (7 atoms, 810 k-points): 16 s on 4 vCPUs (AMD EPYC)."]}}